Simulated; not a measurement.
{"formula": "In3GaAs4", "space_group": "P-43m", "property": "electric field gradients and quadrupole couplings", "method": {"name": "r²SCAN+rVV10", "program": "dft", "known_error": "In our tests on 74 crystals, 83 quadrupole couplings of various elements lay typically 10% from the measured ones, and within 25% four times in five, though small ones can be far off."}, "notes": ["The gradients are for atoms at rest. Vzz is the tensor's principal value of largest size. A coupling is the size of eQVzz/h, for the isotope's tabulated quadrupole moment Q (Stone, IAEA, INDC(NDS)-0833, 2021).", "Spin–orbit coupling is left out, which can move the gradients at and beside In. In our tests it moved some heavy elements' by next to nothing, and Bi's in Bi₂Se₃ by over half."], "caution": "The crystal's structure or ground state is in some doubt; see the notes after the results.", "values": {"sites": {"In": {"Vzz_1e21_V_per_m2": 2.91, "asymmetry": 0.0, "isotope": "115In", "quadrupole_coupling_size_MHz": 54.3, "highest_NQR_line_MHz": 9.04}, "Ga": {"Vzz_1e21_V_per_m2": 0.0}, "As": {"Vzz_1e21_V_per_m2": 2.73, "asymmetry": 0.0, "Vzz_axis": "along ⟨111⟩ (towards a neighbouring Ga)", "isotope": "75As", "quadrupole_coupling_size_MHz": 20.5, "highest_NQR_line_MHz": 10.3}}}, "structure": {"cell": {"a": 5.973}, "sites": [["In", "3c", 0, 0.5, 0.5], ["Ga", "1a", 0, 0, 0], ["As", "4e", 0.2395, 0.2395, 0.2395]], "relaxed_in": "r²SCAN+rVV10", "starting_structure": "an ordered model of a disordered alloy, made by putting other elements into a structure from the Materials Project or the Crystallography Open Database and relaxing it with the learned potential PET-OMat"}, "ground_state": {"method": "r²SCAN+rVV10", "program": "dft", "energy_above_hull_meV_per_atom": 15, "magnetic_order": "none"}, "notes_on_the_results": {"notes": ["Among the atoms of As, Vzz lies along 4 different directions.", "By Löwdin's projections, As's p orbital along the axis of Vzz holds 1.21 electrons, and the two across it 1.26 each on average. These counts move charge from anions to cations, so they compare only between sites with like neighbours, and to about 0.03 electron. In our tests an imbalance of under 0.2 electron followed the gradient poorly.", "The remaining notes are on the crystal's structure and ground state.", "In r²SCAN+rVV10, a gap as narrow as this crystal's is often half the real one, or less."]}, "run_times": {"this_property": ["r²SCAN+rVV10 single point with electric field gradients (8 atoms, 256 k-points): 11 s on 4 vCPUs (AMD EPYC).", "r²SCAN+rVV10 single point (8 atoms, 256 k-points): 8 s on 4 vCPUs (AMD EPYC).", "Together these used 76 vCPU-seconds."]}}